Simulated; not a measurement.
{"formula": "C18H38Cl4CrO4Zn2", "space_group": "P-1", "property": "band gap and magnetic moments under pressure", "method": {"name": "r²SCAN+rVV10, from cells of slightly less and more volume with the shape and atoms relaxed, at 0 K", "program": "dft", "known_error": "In our tests of r²SCAN on nine mostly stiff crystals without moments, the gap's dE/d ln V was on average 1.0 eV from the measured one and its dE/dP 7 meV per GPa, though a soft crystal's error per GPa can be many times that, and those tests say nothing of a magnet's slopes."}, "notes": ["Its molecules, chains or layers are only weakly bound to one another, so the modulus, and any slope per GPa, is rough.", "The remaining notes are on the crystal's structure and ground state.", "Without a U, the gap in r²SCAN+rVV10 of a compound with moments on an open d shell can be several times too narrow.", "r²SCAN+rVV10 can choose the wrong magnetic order, or give one to a crystal that really has none."], "caution": "The crystal's structure or ground state is in some doubt; see the notes after the results.", "values": {"gap_slope_with_pressure_meV_per_GPa": -90.9, "gap_slope_with_log_volume_eV": 1.1, "least_direct_gap_slope_with_log_volume_eV": 1.02, "log_moment_slope_with_log_volume": 0.05, "hydrostatic_bulk_modulus_GPa": 12.1}, "structure": {"cell": {"a": 7.568, "b": 8.896, "c": 10.517, "alpha": 68.45, "beta": 70.27, "gamma": 77.24}, "sites": [["Cr", "1a", 0, 0, 0], ["Zn", "2i", 0.1277, 0.9234, 0.303], ["H", "2i", 0.0226, 0.5976, 0.2239], ["H", "2i", 0.053, 0.6286, 0.0401], ["H", "2i", 0.0325, 0.7656, 0.5721], ["H", "2i", 0.1015, 0.6297, 0.4711], ["H", "2i", 0.1554, 0.3158, 0.1704], ["H", "2i", 0.1828, 0.5929, 0.756], ["H", "2i", 0.2732, 0.718, 0.4918], ["H", "2i", 0.2566, 0.4562, 0.9044], ["H", "2i", 0.2665, 0.0522, 0.4837], ["H", "2i", 0.2569, 0.3448, 0.3963], ["H", "2i", 0.2878, 0.1779, 0.6821], ["H", "2i", 0.3728, 0.439, 0.6049], ["H", "2i", 0.3535, 0.2305, 0.0574], ["H", "2i", 0.3957, 0.4773, 0.1415], ["H", "2i", 0.4138, 0.1102, 0.8128], ["H", "2i", 0.4251, 0.6891, 0.8677], ["H", "2i", 0.5027, 0.0301, 0.3727], ["H", "2i", 0.5102, 0.3758, 0.7259], ["H", "2i", 0.5026, 0.2944, 0.3802], ["C", "2i", 0.0498, 0.3688, 0.8588], ["C", "2i", 0.1321, 0.7413, 0.477], ["C", "2i", 0.2152, 0.4648, 0.8119], ["C", "2i", 0.2999, 0.2553, 0.1586], ["C", "2i", 0.3146, 0.2059, 0.7663], ["C", "2i", 0.3706, 0.378, 0.7163], ["C", "2i", 0.3659, 0.1041, 0.3805], ["C", "2i", 0.3876, 0.2817, 0.3455], ["C", "2i", 0.4273, 0.3455, 0.183], ["O", "2i", 0.1379, 0.2031, 0.8797], ["O", "2i", 0.2941, 0.0992, 0.2702], ["Cl", "2i", 0.1158, 0.8978, 0.7703], ["Cl", "2i", 0.2772, 0.8682, 0.0825]], "relaxed_in": "r²SCAN+rVV10", "starting_structure": "a measured one from the Crystallography Open Database"}, "ground_state": {"method": "r²SCAN+rVV10", "program": "dft", "energy_above_hull_meV_per_atom": 153, "band_gap_eV": 1.35, "magnetic_order": "ferromagnetic", "kind_of_order_is_decided_in_this_method": false}, "notes_on_the_results": {"notes": ["With 2% less and more volume (steps of 0.02 in ln V), and the shape and atoms relaxed, in the same magnetic order, the pressure changes by +0.26 and −0.22 GPa, which is a bulk modulus of 12.1 GPa. Each 1% of volume changes a by 0.32%, b by 0.29% and c by 0.43%, and the angles too.", "The r²SCAN+rVV10 gap changes by −20 meV when squeezed and by +24 meV when stretched, so dE/d ln V is 1.10 eV and dE/dP is −90.9 meV per GPa.", "The least direct gap changes by −19 meV when squeezed and by +22 meV when stretched, so its dE/d ln V is 1.02 eV and its dE/dP is −84.5 meV per GPa.", "The integral of the spin density's size, which is 0.06 μB per atom, changes by −0.10% when squeezed and by +0.10% when stretched, so d ln m/d ln V is 0.05. The net moment doesn't change.", "The remaining notes are on the crystal's structure and ground state.", "Its volume ends 7% smaller than in the measured structure from which it began. The calculation leaves out thermal and zero-point expansion.", "The magnetic order is undecided, since the lowest states are too close to rank with confidence. The spins lie 7.6 Å or more apart and hardly couple, so they would be paramagnetic at all but the lowest temperatures."]}, "run_times": {"this_property": ["r²SCAN+rVV10 relaxation in a fixed cell, 11 runs (67 atoms, 75 k-points, spin-polarised): from 1.9 min (2 steps) to 6.7 min (8 steps) on 16 vCPUs (Intel Xeon), summing to 42 min.", "r²SCAN+rVV10 single point with band energies, 3 runs (67 atoms, 75 k-points, bands at 67 k-points, spin-polarised): 93 s to 6.8 min each on 16 vCPUs (Intel Xeon), summing to 10 min.", "Together these used 14 vCPU-hours."]}}